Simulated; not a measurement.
{"series": "Capture at the (+2/+1) level of defects on a site of O in rutile GeO₂", "what_changes": "the atom that is put in", "about": "These values are gathered from the members' own records, and the series may have further members that aren't given here. A pair of members is compared in the methods that have both. The methods disagree on it if two put it in opposite orders, each by more than any stated margin, and it's otherwise too close to tell if one is within that margin. Signs are counted likewise. A percentage is null where the mean size is within the margin. Agreement between methods doesn't show that they're right.", "quantities": [{"quantity": "the level above the valence band, in eV", "methods_and_checks": ["DFT, in supercells of 120 to 224 sites, with the screened hybrid HSE06, r²SCAN with 1/ε∞ of exact exchange (DD-r²SCAN), the middle-range hybrid HISS and plain r²SCAN. Each has its own band edges and its own curves, along the line between the two charges' minima. A small v is a vacancy. HSE06's levels passed their lab check, missing 55 measured ones, mostly in Si, Ge and GaN, by 0.13 eV on average (10% of the gap), while HISS's and r²SCAN's failed it. HSE06's differences within a host missed by 0.14 eV, nearly their own mean size, its only three in oxides were about 0.4 eV too shallow, and no gate oxide or silicon nitride was checked."], "members": [{"member": "v_O", "note": "+1 is never the stable charge.", "HSE06": 2.77, "DD-r²SCAN": 3.41, "HISS": 3.63, "r²SCAN": 1.71}, {"member": "N_O", "note": "+2 is never the stable charge. +1 is never the stable charge. Its own record has further notes. It's outside the gap in r²SCAN.", "HSE06": 0.57, "DD-r²SCAN": 1.27, "HISS": 1.34, "r²SCAN": -0.39}], "agreement": {"margin": 0.03, "all methods": {"on_each_member's_sign": {"agree": 1, "disagree": 1}, "on_each_pair's_order": {"agree": 1, "disagree": 0}}, "DD-r²SCAN against HSE06": {"on_each_member's_sign": {"agree": 2, "disagree": 0}, "on_each_pair's_order": {"agree": 1, "disagree": 0}, "mean_difference": 0.67, "mean_absolute_difference_as_percent_of_the_mean_size": 40.1, "mean_absolute_difference_in_changes_between_members_as_percent_of_their_mean_size": 2.7}, "HISS against HSE06": {"on_each_member's_sign": {"agree": 2, "disagree": 0}, "on_each_pair's_order": {"agree": 1, "disagree": 0}, "mean_difference": 0.815, "mean_absolute_difference_as_percent_of_the_mean_size": 48.8, "mean_absolute_difference_in_changes_between_members_as_percent_of_their_mean_size": 4.1}, "r²SCAN against HSE06": {"on_each_member's_sign": {"agree": 1, "disagree": 1}, "on_each_pair's_order": {"agree": 1, "disagree": 0}, "mean_difference": -1.01, "mean_absolute_difference_as_percent_of_the_mean_size": 60.5, "mean_absolute_difference_in_changes_between_members_as_percent_of_their_mean_size": 4.5}}}, {"quantity": "the mean of the two charges' relaxation energies, in eV", "methods_and_checks": ["DFT, in supercells of 120 to 224 sites, with the screened hybrid HSE06, r²SCAN with 1/ε∞ of exact exchange (DD-r²SCAN), the middle-range hybrid HISS and plain r²SCAN. Each has its own band edges and its own curves, along the line between the two charges' minima. A small v is a vacancy. These missed their lab check: 20 in HSE06, mostly in GaN, were too large by 0.17 eV on average (53% of their mean), as an offset and not a factor, though changes within a host were good to 28%."], "members": [{"member": "v_O", "note": "+1 is never the stable charge. HSE06's, DD-r²SCAN's, HISS's and r²SCAN's rest on an extended curve.", "HSE06": 1.25, "DD-r²SCAN": 1.4, "HISS": 1.48, "r²SCAN": 1.19}, {"member": "N_O", "note": "+2 is never the stable charge. +1 is never the stable charge. Its own record has further notes. HSE06's, DD-r²SCAN's and r²SCAN's rest on an extended curve.", "HSE06": 1.89, "DD-r²SCAN": 2.08, "HISS": 2.11, "r²SCAN": 1.64}], "agreement": {"margin": 0.03, "all methods": {"on_each_member's_sign": {"agree": 2, "disagree": 0}, "on_each_pair's_order": {"agree": 1, "disagree": 0}}, "DD-r²SCAN against HSE06": {"on_each_member's_sign": {"agree": 2, "disagree": 0}, "on_each_pair's_order": {"agree": 1, "disagree": 0}, "mean_difference": 0.17, "mean_absolute_difference_as_percent_of_the_mean_size": 10.8, "mean_absolute_difference_in_changes_between_members_as_percent_of_their_mean_size": 6.3}, "HISS against HSE06": {"on_each_member's_sign": {"agree": 2, "disagree": 0}, "on_each_pair's_order": {"agree": 1, "disagree": 0}, "mean_difference": 0.225, "mean_absolute_difference_as_percent_of_the_mean_size": 14.3, "mean_absolute_difference_in_changes_between_members_as_percent_of_their_mean_size": 1.6}, "r²SCAN against HSE06": {"on_each_member's_sign": {"agree": 2, "disagree": 0}, "on_each_pair's_order": {"agree": 1, "disagree": 0}, "mean_difference": -0.155, "mean_absolute_difference_as_percent_of_the_mean_size": 9.9, "mean_absolute_difference_in_changes_between_members_as_percent_of_their_mean_size": 29.7}}}, {"quantity": "the classical barrier to capturing an electron, in eV, where the level is in the gap and the curves give one under 2.5", "methods_and_checks": ["DFT, in supercells of 120 to 224 sites, with the screened hybrid HSE06, r²SCAN with 1/ε∞ of exact exchange (DD-r²SCAN), the middle-range hybrid HISS and plain r²SCAN. Each has its own band edges and its own curves, along the line between the two charges' minima. A small v is a vacancy. These missed their lab check: half of 16 in HSE06 were 0.12 to 2.3 eV where the measured activation energy is under 0.09, so a high one doesn't show that the real capture is slow."], "members": [{"member": "v_O", "note": "+1 is never the stable charge. HSE06's, DD-r²SCAN's, HISS's and r²SCAN's rest on an extended curve.", "HSE06": 0.0, "DD-r²SCAN": 0.02, "HISS": 0.0, "r²SCAN": 0.02}, {"member": "N_O", "note": "+2 is never the stable charge. +1 is never the stable charge. Its own record has further notes."}]}, {"quantity": "the classical barrier to capturing a hole, in eV, where the level is in the gap and the curves give one under 2.5", "methods_and_checks": ["DFT, in supercells of 120 to 224 sites, with the screened hybrid HSE06, r²SCAN with 1/ε∞ of exact exchange (DD-r²SCAN), the middle-range hybrid HISS and plain r²SCAN. Each has its own band edges and its own curves, along the line between the two charges' minima. A small v is a vacancy. These missed their lab check: half of 16 in HSE06 were 0.12 to 2.3 eV where the measured activation energy is under 0.09, so a high one doesn't show that the real capture is slow."], "members": [{"member": "v_O", "note": "+1 is never the stable charge.", "r²SCAN": 0.04}, {"member": "N_O", "note": "+2 is never the stable charge. +1 is never the stable charge. Its own record has further notes. DD-r²SCAN's and HISS's rest on an extended curve.", "DD-r²SCAN": 0.07, "HISS": 0.08}]}]}